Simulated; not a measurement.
{"formula": "CeAc2NiO6", "space_group": "C2/m", "property": "effective masses", "method": {"name": "r²SCAN+U without spin–orbit coupling or phonons, as the bare bands' conductivity masses, averaged over each edge's carriers at 300 K", "program": "The DFT code and BoltzTraP2 26.3.1", "known_error": "We have no test on magnets or on bands as narrow as its electrons', whose masses depend strongly on the functional and the U, and whose real carriers often hop as small polarons."}, "notes": ["A carrier's mass is the harmonic mean over directions.", "The distance to the next band is the least at one k-point, among the states within 0.1 eV of the edge.", "Spin–orbit coupling on its heavy atoms can change the masses markedly.", "The moments are held in their order, which a real crystal may have lost at 300 K. Another order, even of nearly the same energy, can halve or double a heavy mass.", "Values are capped at 50 mₑ. A heavier mass is only rough, and the interpolation's noise can make it far too light.", "These masses can depend strongly on the U, and with the same U two codes differed by a quarter in one of our tests. Real carriers in such a crystal may hop as small polarons, which are left out.", "The remaining notes are on the crystal's structure and ground state.", "In our tests on oxides of divalent Mn or Ni, the gap in r²SCAN with a U was mostly too narrow, by up to 1.8 eV.", "r²SCAN+U can choose the wrong magnetic order, or give one to a crystal that really has none."], "caution": "Some of these results are doubtful; see the notes after them.", "structure": {"cell": {"a": 10.181, "b": 5.833, "c": 5.994, "beta": 123.82}, "sites": [["Ce", "2a", 0, 0, 0], ["Ni", "2d", 0, 0.5, 0.5], ["Ac", "4i", 0.2435, 0, 0.7257], ["O", "4i", 0.2555, 0, 0.1539], ["O", "8j", 0.0594, 0.2544, 0.3204]], "relaxed_in": "r²SCAN+U (U = 1 eV on Ce and 2.4 eV on Ni)", "starting_structure": "a calculated one from the Alexandria database"}, "values": {"electron_mass_mₑ": "over 50", "electron_masses_by_direction_mₑ": {"at 6° from a": "over 50", "along b": "over 50", "at 6° from the normal to the ab plane": "over 50"}, "electron_density_of_states_mass_mₑ": 41, "effective_density_of_conduction_states_at_300_K_per_cm3": 6.7e+21, "distance_to_the_next_conduction_band_of_its_spin_eV": 0.02, "hole_mass_mₑ": 1.4, "hole_masses_by_direction_mₑ": {"along b": 0.81, "along c": 1.1, "normal to the bc plane": "over 50"}, "hole_density_of_states_mass_mₑ": 2.5, "effective_density_of_valence_states_at_300_K_per_cm3": 9.7e+19, "distance_to_the_next_valence_band_of_its_spin_eV": 0.23}, "ground_state": {"method": "r²SCAN+U", "program": "dft", "energy_above_hull_meV_per_atom": 92, "magnetic_order": "antiferromagnetic"}, "notes_on_the_results": {"notes": ["Electrons: 930 mₑ at 6° from a, 1400 along b and 1500 at 6° from the normal to the ab plane, with a harmonic mean of 1200. Their density-of-states mass, with all bands and valleys, is 41.3 mₑ. At the edge's own wavevector, the next band of its spin lies 0.03 eV higher. Among the states within 0.1 eV of the edge, that vertical distance falls to about 0.02 eV.", "Holes: 0.81 mₑ along b, 1.05 along c and 120 normal to the bc plane, with a harmonic mean of 1.37. Their density-of-states mass, with all bands and valleys, is 2.46 mₑ. At the edge's own wavevector, the next band of its spin lies 0.30 eV lower. Among the states within 0.1 eV of the edge, that vertical distance falls to about 0.23 eV.", "The gap of these bands, 2.04 eV, is well under HSE06's, 3.50, but HSE06 can overstate the gaps of such compounds, so either may be the nearer.", "The conduction band may be cerium's 4f, which r²SCAN misplaces.", "The magnetic cell is twice as large as the crystal's primitive cell. That folds the bands, so the next band can be the same one, brought from another wavevector."]}, "run_times": {"this_property": ["r²SCAN+U single point with band energies, 5 runs (20 atoms, 140 k-points, spin-polarised): from 31 s (bands at 63 k-points) to 7.3 min (bands at 320 k-points) on 16 vCPUs, summing to 17 min.", "BoltzTraP2, band interpolation and Boltzmann transport (20 atoms, 22 bands, 566 irreducible k-points): 11 s on 4 vCPUs (Intel Xeon).", "Together these used 4.7 vCPU-hours."]}}